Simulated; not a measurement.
{"formula": "K3CeY2Se6", "space_group": "C2/m", "property": "relaxed structure and formation energy", "method": {"name": "r²SCAN+rVV10", "program": "dft", "known_error": "On compounds with a large volume per atom in our tests, it missed measured formation enthalpies by 0.06 eV per atom and volumes by 1.7% on average. Its competing phases and elements may have used any of our builds. Put on one zero, their energies agreed within 0.13 meV per atom in nine of ten, but about one magnetic run in fifty ended in another state."}, "notes": ["A learned potential took the relaxation's first steps, and DFT finished it. No distortion of lower symmetry was looked for, except any that an order of spins or orbitals brings, so the crystal may be unstable against one.", "The hull is built from a list of measured and predicted phases of these elements, in the same method. Most of those were relaxed by a learned potential and then loosely by DFT, which in a few left the potential's cell as it was.", "In our tests the cohesive energies of 22 transition metals missed by 0.4 eV per atom on average, and a compound carries its elements' errors in proportion.", "A label such as K1 counts that element's sites, in the structure's order.", "The formation energy is relative to bcc K, fcc Ce, hcp Y (ferromagnetic in r²SCAN+rVV10, unlike the real metal; the moments lower that metal by about 40 meV per Y atom) and trigonal Se.", "Our list of phases has no other structure of this formula, so none was compared.", "r²SCAN leaves the 4f electron of trivalent Ce at the Fermi level, which can make an insulator a metal. A partly filled 4f shell has several states in r²SCAN, and a calculation can end in one that is up to 0.1 eV per atom above the lowest.", "r²SCAN+rVV10 can choose the wrong magnetic order, or give one to a crystal that really has none.", "The moment on Ce is the spin alone, without the orbital moment, which opposes the spin and is usually larger."], "caution": "Some of these results are doubtful; see the notes after them.", "structure": {"cell": {"a": 7.346, "b": 12.726, "c": 7.938, "beta": 107.99}, "sites": [["K", "2a", 0, 0, 0], ["K", "4g", 0, 0.3353, 0], ["Ce", "2d", 0, 0.5, 0.5], ["Y", "4h", 0, 0.1669, 0.5], ["Se", "4i", 0.2273, 0, 0.7095], ["Se", "8j", 0.2413, 0.3288, 0.7099]], "relaxed_in": "r²SCAN+rVV10", "before_relaxation": {"source": "a calculated one from the Alexandria database", "space_group": "C2/m", "cell": {"a": 7.404, "b": 12.825, "c": 8.072, "beta": 107.82}, "sites": [["K", "2a", 0, 0, 0], ["K", "4g", 0, 0.3343, 0], ["Ce", "2d", 0, 0.5, 0.5], ["Y", "4h", 0, 0.1668, 0.5], ["Se", "4i", 0.2276, 0, 0.7067], ["Se", "8j", 0.2396, 0.3294, 0.7067]]}}, "values": {"formation_energy_eV_per_atom": -2.045, "energy_above_hull_meV_per_atom": 4, "cohesive_energy_eV_per_atom": 4.71, "band_gap_eV": 0.92, "gap_is_direct": true, "least_direct_gap_eV": 0.92, "density_g_per_cm3": 4.28, "volume_Å3_per_atom": 29.41, "magnetic_order": "ferromagnetic", "kind_of_order_is_decided_in_this_method": false, "net_moment_μB_per_formula_unit": 1.0, "dimensions_of_bonding": 3, "is_polar": false, "nearest_neighbours_Å": {"Y–Se": 2.89, "Ce–Se": 2.97, "K–Se": 3.24}, "neighbours": {"K1": "6 Se (2 at 3.24 and 4 at 3.31 Å) [KSe₆ octahedron, angles 79 to 101°]", "K2": "6 Se (2 at 3.25, 2 at 3.30 and 2 at 3.31 Å) [KSe₆ octahedron, angles 79 to 101°]", "Ce": "6 Se at 2.97 Å [CeSe₆ octahedron, angles 86 to 94°]", "Y": "6 Se at 2.89 Å [YSe₆ octahedron, angles 85 to 93°]", "Se1": "2 Y at 2.89 Å, 1 Ce at 2.97 Å and 3 K (1 at 3.24 and 2 at 3.30 Å)", "Se2": "2 Y at 2.89 Å, 1 Ce at 2.97 Å and 3 K (1 at 3.25 and 2 at 3.31 Å)"}, "lowest_mixture_of_other_formulas": [{"formula": "KYSe2", "space_group": "R-3m", "share_of_atoms": 0.667, "formation_energy_eV_per_atom": -2.06, "structure_is_by_analogy": true}, {"formula": "KCeSe2", "space_group": "R-3m", "share_of_atoms": 0.333, "formation_energy_eV_per_atom": -2.028, "structure_is_by_analogy": true}], "energy_above_that_mixture_meV_per_atom": 4}, "notes_on_the_results": {"notes": ["Through its 6 Se, Ce shares edges with 6 Y. Through its 6 Se, Y shares edges with 3 Ce and 3 Y. That count leaves out K.", "The magnetic order is undecided, since the lowest states are too close to rank with confidence. The spins lie 7.3 Å or more apart and hardly couple, so they would be paramagnetic at all but the lowest temperatures.", "The band gap is direct, at the zone-boundary point k = (0, 1, 0). Both edges of the gap belong to the majority spin. The valence bands are as high at Γ, to within 0.01 eV. Here k is in the reciprocal axes of the conventional cell.", "Beside the open 4f shell of trivalent Ce, the gap in r²SCAN+rVV10 usually opens at the 4f levels, and one of this size was typically a third of HSE06's in our tests."]}, "run_times": {"relaxation_and_ground_state": ["The learned potential PET-MAD, first guess at the structure, which DFT may not use (12 atoms): 13 s on 4 vCPUs (AMD EPYC).", "r²SCAN+rVV10 single point, 4 runs (12 atoms, spin-polarised): from 49 s to 86 s (both of those: 40 k-points, light settings) on 4 vCPUs, summing to 4.5 min.", "r²SCAN+rVV10 single point, 7 runs (spin-polarised): from 29 s (24 atoms, 20 k-points, light settings) to 1.7 min (24 atoms, 60 k-points) on 16 vCPUs, summing to 5.3 min.", "r²SCAN+rVV10 relaxation (12 atoms, 63 k-points, spin-polarised, 5 steps): 1.9 min on 16 vCPUs (Intel Xeon).", "r²SCAN+rVV10 single point (12 atoms, 36 k-points, light settings): 15 s on 4 vCPUs (Intel Xeon).", "r²SCAN+rVV10 single point, 2 runs (24 atoms, spin-polarised, light settings): 19 s (18 k-points) and 21 s (20 k-points) on 16 vCPUs (AMD EPYC).", "r²SCAN+rVV10 single point with band energies, 2 runs (12 atoms, 120 k-points, spin-polarised): 58 s (bands at 25 k-points) and 59 s (bands at 111 k-points) on 16 vCPUs (AMD EPYC).", "Together these used 2.9 vCPU-hours."]}}